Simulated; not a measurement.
{"formula": "Sr2CaSnN", "space_group": "P4/mmm", "property": "plasma frequency and Fermi velocity", "method": {"name": "r²SCAN+rVV10", "program": "The DFT code and BoltzTraP2 26.3.1", "known_error": "In our tests on 28 metals, its plasma frequencies missed the measured ones by 13% in the median and were mostly too high, most of all in the magnets Fe and FeSn, at 1.7 and 2.6 times the measured."}, "notes": ["BoltzTraP2 interpolated the bands from 150 irreducible k-points. The sums over the Fermi surface are at 300 K, without spin–orbit coupling. The plasma frequency is Drude's, unscreened. All electrons are taken to have one mean free path λ, which isn't calculated. Correlations that make electrons heavier are left out."], "structure": {"cell": {"a": 5.26, "c": 4.806}, "sites": [["Sr", "2e", 0, 0.5, 0.5], ["Ca", "1a", 0, 0, 0], ["Sn", "1c", 0.5, 0.5, 0], ["N", "1b", 0, 0, 0.5]], "relaxed_in": "r²SCAN+rVV10", "starting_structure": "a calculated one from the Alexandria database"}, "values": {"plasma_frequency_eV": 2.7, "rms_fermi_velocity_1e5_m_per_s": 3.59, "resistivity_times_mean_free_path_1e-16_ohm_m2": 26.2, "lowest_plasma_frequency_eV": 2.16, "highest_plasma_frequency_eV": 3.55, "resistivity_times_mean_free_path_along_best_axis_1e-16_ohm_m2": 14.4, "resistivity_times_mean_free_path_along_worst_axis_1e-16_ohm_m2": 44.5}, "ground_state": {"method": "r²SCAN+rVV10", "program": "dft", "energy_above_hull_meV_per_atom": 28, "magnetic_order": "none"}, "notes_on_the_results": {"notes": ["The plasma frequency is 2.16 eV in the ab plane and 3.55 along c, with a root mean square of 2.70. On their own k-mesh, these sums have 0.58 states per eV and atom at the Fermi level.", "The resistivity times λ is 44.5 × 10⁻¹⁶ Ω m² in the ab plane and 14.4 along c, with a harmonic mean of 26.2."]}, "run_times": {"this_property": ["r²SCAN+rVV10 single point with band energies, 2 runs (5 atoms, 320 k-points): 9 s (bands at 70 k-points) and 10 s (bands at 150 k-points) on 4 vCPUs (AMD EPYC).", "r²SCAN+rVV10 single point with band energies (5 atoms, 320 k-points, bands at 320 k-points): 6 s on 16 vCPUs (AMD EPYC).", "BoltzTraP2, band interpolation and Boltzmann transport, 2 runs (5 atoms, 6 bands): 3 s (150 irreducible k-points) and 4 s (70 irreducible k-points) on 4 vCPUs (AMD EPYC).", "Together these used 3.3 vCPU-minutes."]}}